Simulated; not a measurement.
{"formula": "PbBi2NiO6", "space_group": "R3", "property": "refractive index and optical absorption", "method": {"name": "r²SCAN+U by independent particles, moved to HSE06's gap, without excitons, local fields, phonons or spin–orbit coupling", "program": "dft", "known_error": "We have no test on magnets, and in our tests on 54 other crystals with direct gaps over 1.2 eV, it missed the refractive index measured below the gap by 3% on average."}, "notes": ["In a magnet one shift for all transitions is crude, and those within an ion's own shell, which colour many such crystals, are missing. If p, d or f levels of Pb and Bi form a band edge, spin–orbit coupling mixes them, which can brighten a weak or forbidden transition, though not one that parity forbids.", "The onsets share the error of HSE06's gap. In our tests on 44 magnetic insulators of 3d metals, HSE06 missed the measured gap, mostly an edge of absorption, by 0.7 eV on average, and was usually too wide.", "The remaining notes are on the crystal's structure and ground state.", "In our tests on oxides of divalent Mn or Ni, the gap in r²SCAN with a U was mostly too narrow, by up to 1.8 eV.", "r²SCAN+U can choose the wrong magnetic order, or give one to a crystal that really has none."], "caution": "Some of these results are doubtful; see the notes after them.", "structure": {"cell": {"a": 5.798, "c": 14.349}, "sites": [["Pb", "3a", 0, 0, 0], ["Bi", "3a", 0, 0, 0.2188], ["Bi", "3a", 0, 0, 0.7218], ["Ni", "3a", 0, 0, 0.5041], ["O", "9b", 0.0263, 0.6031, 0.7751], ["O", "9b", 0.0388, 0.4319, 0.2713]], "relaxed_in": "r²SCAN+U (U = 2.4 eV on Ni)", "starting_structure": "a calculated one from the Alexandria database"}, "values": {"refractive_index_at_long_wavelengths": 2.42, "electronic_permittivity": 5.84, "refractive_index_at_589_nm": 2.56, "refractive_index_at_589_nm_by_polarisation": {"across c": 2.59, "along c": 2.5}, "birefringence_at_long_wavelengths": 0.067, "birefringence_at_589_nm": 0.089, "abbe_number": 12, "onset_of_direct_absorption_at_1_per_μm_eV": 3.16, "onset_above_band_gap_eV": 0.15, "onset_of_direct_absorption_at_10_per_μm_eV": 3.35, "direct_absorption_at_589_nm_per_μm": 0, "efficiency_of_an_ideal_solar_cell_0.5_μm_thick_by_direct_absorption_percent": 3.0}, "ground_state": {"method": "r²SCAN+U", "program": "dft", "energy_above_hull_meV_per_atom": 51, "magnetic_order": "antiferromagnetic"}, "notes_on_the_results": {"notes": ["Every transition is moved up by 0.79 eV, which makes the least direct gap 3.08 eV, as in HSE06. The band gap in HSE06 is 3.01 eV, and without phonons nothing is absorbed between the two.", "The transition across r²SCAN+U's least direct gap is weak: its Kane energy 2|p|²/m is 0.02 eV, as a mean over polarisations. The first transition at that point whose mean Kane energy is 1 eV or more lies 3.02 eV higher.", "The polarisations' onsets lie close together: their spread, from where one reaches 1 per μm to where all do, is 0.06 eV.", "Up to 10 eV, the mean ε₂, smoothed by 0.1 eV, has peaks of 5.1 at 3.6 eV, 7.4 at 5.5 eV and 8.3 at 7.2 eV.", "Sunlight (AM1.5G) offers 1.8 mA/cm² above the band gap of 3.01 eV, of which a film 500 nm thick on a mirror, with no reflection at its front, absorbs 1.2 by direct transitions. With only the radiative loss of a perfect absorber with that gap, a film's efficiency would be 3.0%.", "The order of its spins splits polarisations that the given structure makes alike, so the spread of the onsets is unsure, and the birefringence may owe something to that order."]}, "run_times": {"this_property": ["HSE06 single point with band energies (20 atoms, 24 k-points, bands at 7 k-points, spin-polarised): 56 s on 16 vCPUs (AMD EPYC).", "r²SCAN+U single point with independent-particle optics (20 atoms, 162 k-points, 168 bands, k·p interpolation between the k-points, spin-polarised): 4.8 min on 16 vCPUs (Intel Xeon).", "r²SCAN+U single point with independent-particle optics (20 atoms, 162 k-points, 1 k-point for the optics, 39 empty bands, spin-polarised): 3.9 min on 16 vCPUs (Intel Xeon).", "Together these used 2.6 vCPU-hours."]}}